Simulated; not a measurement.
{"material": "amorphous Nb₀.₈Mg₀.₂O₁.₈₉N₀.₂₁ on 4H-SiC", "family": "amorphous insulators on GaN and silicon carbide", "design": {"channel": "4H-SiC", "host": "Nb", "guest": "Mg", "share": 0.2, "nitrogen": 0.1}, "what": "one periodic stack of amorphous Nb₀.₈Mg₀.₂O₁.₈₉N₀.₂₁ and 4H-SiC(0001), with two interfaces", "formula": "Mg6Nb24C120H24N8O66Si120", "method": "Quenched from the melt with the learned potential PET-MAD, and partly relaxed in r²SCAN with the channel's inner planes held. The barriers use this stack's line-up, HSE06 edges for the channel, and dielectric-dependent PBE0 edges for the vibrating glass. The channel is two mirrored halves, whose backs are capped with hydrogen and face each other across a gap.", "check_against_measurements": {"summary": "Barriers for holes were compared with 18 photoemission values from three groups, mostly of simple oxides on GaN. A change of insulator within one group's values was 0.63 eV off, against 1.03 eV for predicting no change, but among the metal oxides alone it was hardly better than predicting no change. Barriers for electrons failed the same check (1.6 eV off, no better than no change), and oxynitrides, the interface's own dipole and the other properties are unchecked.", "properties": {"barrier for holes": {"bar": "missed, with an error in a change of 0.63 eV, where 0.5 was allowed and predicting no change gives 1.03", "least_change_taken_as_resolved": "0.65 eV"}}, "failed": {"barrier for electrons": "an error in a change of 1.63 eV, against a bar of 0.50 and 1.60 for predicting no change"}}, "known_limit": "Against 12 measured cases on GaN and SiC, ten of this method's conduction edges were within about 0.8 eV, as often high as low. MgO's was about 3 eV too low, and that of an oxide of Al and Ti 1.5 eV too high. So a change in the barrier for electrons between insulators was no better than predicting none.", "caveats": ["By our own rule, a cell is partly crystallised if its cations' strongest Bragg peak is over half a perfect crystal's. Glassy ones have 0.15 to 0.4 of it, and some lie between.", "The hybrid's gaps of these glasses can miss those of real films by about 2 eV either way. Silica's is 9.9 eV against a measured 8.9 (Afanas'ev and Stesmans, 2000), and MgO's barriers on GaN are 2.3 eV for holes and 0.1 for electrons, against a measured 1.2 and 2.8 (Supardan and colleagues, 2019)."], "quench_ps": 13.8, "partly_crystallised": false, "strongest_bragg_peak_of_the_cations": 0.302, "barriers_ev": {"electrons": -0.368, "holes": 1.987}, "r2scan_gap_at_one_k_point_ev": 1.925, "largest_force_left_ev_angstrom": 0.091, "structure_from_learned_potential": {"lattice_angstrom": [[9.228, 5.328, 0.0], [-9.228, 5.328, 0.0], [0.0, 0.0, 45.656]], "sites_fractional": [["Si", 0.9992, 0.5011, 0.6015], ["Si", 0.1656, 0.8335, 0.6003], ["Si", 0.997, 0.001, 0.6008], ["Si", 0.1768, 0.3403, 0.6036], ["Si", 0.3333, 0.6685, 0.5982], ["Si", 0.3312, 0.1643, 0.5999], ["Si", 0.5006, 0.5016, 0.5994], ["Si", 0.6649, 0.8344, 0.6004], ["Si", 0.4949, 0.9976, 0.6005], ["Si", 0.6667, 0.336, 0.5998], ["Si", 0.8318, 0.6646, 0.6005], ["Si", 0.8351, 0.1708, 0.5995], ["C", 0.1651, 0.667, 0.5867], ["C", 0.3319, 0.9995, 0.5859], ["C", 0.1656, 0.1679, 0.5879], ["C", 0.3352, 0.5026, 0.586], ["C", 0.5006, 0.8356, 0.5859], ["C", 0.4978, 0.3326, 0.5866], ["C", 0.6672, 0.669, 0.5868], ["C", 0.8317, 0.0012, 0.5864], ["C", 0.6647, 0.1662, 0.5875], ["C", 0.8334, 0.5003, 0.5856], ["C", 0.9985, 0.8344, 0.5875], ["C", 0.0049, 0.336, 0.5882], ["Si", 0.1658, 0.6665, 0.5452], ["Si", 0.3331, 0.9999, 0.5449], ["Si", 0.1662, 0.1671, 0.5458], ["Si", 0.3332, 0.5, 0.545], ["Si", 0.5005, 0.834, 0.5448], ["Si", 0.4995, 0.3331, 0.5451], ["Si", 0.6668, 0.6672, 0.5453], ["Si", 0.833, 0.0, 0.5451], ["Si", 0.6662, 0.1665, 0.5454], ["Si", 0.8336, 0.5001, 0.545], ["Si", 0.9997, 0.8336, 0.5456], ["Si", 0.0015, 0.3341, 0.546], ["C", 0.1667, 0.5, 0.5314], ["C", 0.3333, 0.8333, 0.5314], ["C", 0.1667, 1.0, 0.5314], ["C", 0.3333, 0.3333, 0.5314], ["C", 0.5, 0.6667, 0.5314], ["C", 0.5, 0.1667, 0.5314], ["C", 0.6667, 0.5, 0.5314], ["C", 0.8333, 0.8333, 0.5314], ["C", 0.6667, 1.0, 0.5314], ["C", 0.8333, 0.3333, 0.5314], ["C", 0.0, 0.6667, 0.5314], ["C", 0.0, 0.1667, 0.5314], ["Si", 0.1667, 0.5, 0.4899], ["Si", 0.3333, 0.8333, 0.4899], ["Si", 0.1667, 1.0, 0.4899], ["Si", 0.3333, 0.3333, 0.4899], ["Si", 0.5, 0.6667, 0.4899], ["Si", 0.5, 0.1667, 0.4899], ["Si", 0.6667, 0.5, 0.4899], ["Si", 0.8333, 0.8333, 0.4899], ["Si", 0.6667, 1.0, 0.4899], ["Si", 0.8333, 0.3333, 0.4899], ["Si", 0.0, 0.6667, 0.4899], ["Si", 0.0, 0.1667, 0.4899], ["C", 0.1667, 0.6667, 0.4761], ["C", 0.3333, 0.0, 0.4761], ["C", 0.1667, 0.1667, 0.4761], ["C", 0.3333, 0.5, 0.4761], ["C", 0.5, 0.8333, 0.4761], ["C", 0.5, 0.3333, 0.4761], ["C", 0.6667, 0.6667, 0.4761], ["C", 0.8333, 0.0, 0.4761], ["C", 0.6667, 0.1667, 0.4761], ["C", 0.8333, 0.5, 0.4761], ["C", 0.0, 0.8333, 0.4761], ["C", 0.0, 0.3333, 0.4761], ["Si", 0.1667, 0.6667, 0.4348], ["Si", 0.3333, 0.0, 0.4348], ["Si", 0.1667, 0.1667, 0.4348], ["Si", 0.3333, 0.5, 0.4348], ["Si", 0.5, 0.8333, 0.4348], ["Si", 0.5, 0.3333, 0.4348], ["Si", 0.6667, 0.6667, 0.4348], ["Si", 0.8333, 0.0, 0.4348], ["Si", 0.6667, 0.1667, 0.4348], ["Si", 0.8333, 0.5, 0.4348], ["Si", 0.0, 0.8333, 0.4348], ["Si", 0.0, 0.3333, 0.4348], ["C", 1.0, 0.5, 0.4211], ["C", 0.1667, 0.8333, 0.4211], ["C", 0.0, 0.0, 0.4211], ["C", 0.1667, 0.3333, 0.4211], ["C", 0.3333, 0.6667, 0.4211], ["C", 0.3333, 0.1667, 0.4211], ["C", 0.5, 0.5, 0.4211], ["C", 0.6667, 0.8333, 0.4211], ["C", 0.5, 1.0, 0.4211], ["C", 0.6667, 0.3333, 0.4211], ["C", 0.8333, 0.6667, 0.4211], ["C", 0.8333, 0.1667, 0.4211], ["Si", 1.0, 0.5, 0.3796], ["Si", 0.1667, 0.8333, 0.3796], ["Si", 0.0, 0.0, 0.3796], ["Si", 0.1667, 0.3333, 0.3796], ["Si", 0.3333, 0.6667, 0.3796], ["Si", 0.3333, 0.1667, 0.3796], ["Si", 0.5, 0.5, 0.3796], ["Si", 0.6667, 0.8333, 0.3796], ["Si", 0.5, 1.0, 0.3796], ["Si", 0.6667, 0.3333, 0.3796], ["Si", 0.8333, 0.6667, 0.3796], ["Si", 0.8333, 0.1667, 0.3796], ["C", 0.1667, 0.6667, 0.3658], ["C", 0.3333, 0.0, 0.3658], ["C", 0.1667, 0.1667, 0.3658], ["C", 0.3333, 0.5, 0.3658], ["C", 0.5, 0.8333, 0.3658], ["C", 0.5, 0.3333, 0.3658], ["C", 0.6667, 0.6667, 0.3658], ["C", 0.8333, 0.0, 0.3658], ["C", 0.6667, 0.1667, 0.3658], ["C", 0.8333, 0.5, 0.3658], ["C", 0.0, 0.8333, 0.3658], ["C", 0.0, 0.3333, 0.3658], ["H", 0.1667, 0.6667, 0.3424], ["H", 0.3333, 0.0, 0.3424], ["H", 0.1667, 0.1667, 0.3424], ["H", 0.3333, 0.5, 0.3424], ["H", 0.5, 0.8333, 0.3424], ["H", 0.5, 0.3333, 0.3424], ["H", 0.6667, 0.6667, 0.3424], ["H", 0.8333, 0.0, 0.3424], ["H", 0.6667, 0.1667, 0.3424], ["H", 0.8333, 0.5, 0.3424], ["H", 0.0, 0.8333, 0.3424], ["H", 0.0, 0.3333, 0.3424], ["Si", 0.0023, 0.4984, 0.9989], ["Si", 0.1715, 0.8366, 0.0008], ["Si", 0.0026, 0.0009, 0.9981], ["Si", 0.1692, 0.3348, 0.003], ["Si", 0.3312, 0.6647, 0.9999], ["Si", 0.3352, 0.1711, 0.0005], ["Si", 0.5028, 0.503, 0.9999], ["Si", 0.6634, 0.8307, 0.0003], ["Si", 0.498, 0.9994, 0.0005], ["Si", 0.6671, 0.3339, 0.9985], ["Si", 0.8352, 0.6662, 0.9989], ["Si", 0.8296, 0.1642, 0.001], ["C", 0.1668, 0.6664, 0.0135], ["C", 0.3348, 0.0037, 0.0143], ["C", 0.1659, 0.1659, 0.0145], ["C", 0.3362, 0.5026, 0.0145], ["C", 0.4976, 0.8319, 0.0139], ["C", 0.5013, 0.3363, 0.0137], ["C", 0.6691, 0.6675, 0.0138], ["C", 0.8335, 0.9978, 0.0127], ["C", 0.6646, 0.1659, 0.0138], ["C", 0.8365, 0.5001, 0.013], ["C", 0.002, 0.8347, 0.0129], ["C", 0.999, 0.3319, 0.014], ["Si", 0.1663, 0.6664, 0.055], ["Si", 0.3337, 0.001, 0.0553], ["Si", 0.1662, 0.1659, 0.0554], ["Si", 0.3345, 0.5009, 0.0555], ["Si", 0.4994, 0.8329, 0.0551], ["Si", 0.5004, 0.3341, 0.0549], ["Si", 0.6672, 0.6666, 0.055], ["Si", 0.8336, 0.9993, 0.0547], ["Si", 0.666, 0.1667, 0.055], ["Si", 0.8341, 0.5001, 0.0544], ["Si", 0.0001, 0.8336, 0.0546], ["Si", 0.9992, 0.3332, 0.0553], ["C", 0.1667, 0.5, 0.0688], ["C", 0.3333, 0.8333, 0.0688], ["C", 0.1667, 1.0, 0.0688], ["C", 0.3333, 0.3333, 0.0688], ["C", 0.5, 0.6667, 0.0688], ["C", 0.5, 0.1667, 0.0688], ["C", 0.6667, 0.5, 0.0688], ["C", 0.8333, 0.8333, 0.0688], ["C", 0.6667, 1.0, 0.0688], ["C", 0.8333, 0.3333, 0.0688], ["C", 0.0, 0.6667, 0.0688], ["C", 0.0, 0.1667, 0.0688], ["Si", 0.1667, 0.5, 0.1103], ["Si", 0.3333, 0.8333, 0.1103], ["Si", 0.1667, 1.0, 0.1103], ["Si", 0.3333, 0.3333, 0.1103], ["Si", 0.5, 0.6667, 0.1103], ["Si", 0.5, 0.1667, 0.1103], ["Si", 0.6667, 0.5, 0.1103], ["Si", 0.8333, 0.8333, 0.1103], ["Si", 0.6667, 1.0, 0.1103], ["Si", 0.8333, 0.3333, 0.1103], ["Si", 0.0, 0.6667, 0.1103], ["Si", 0.0, 0.1667, 0.1103], ["C", 0.1667, 0.6667, 0.1241], ["C", 0.3333, 0.0, 0.1241], ["C", 0.1667, 0.1667, 0.1241], ["C", 0.3333, 0.5, 0.1241], ["C", 0.5, 0.8333, 0.1241], ["C", 0.5, 0.3333, 0.1241], ["C", 0.6667, 0.6667, 0.1241], ["C", 0.8333, 0.0, 0.1241], ["C", 0.6667, 0.1667, 0.1241], ["C", 0.8333, 0.5, 0.1241], ["C", 0.0, 0.8333, 0.1241], ["C", 0.0, 0.3333, 0.1241], ["Si", 0.1667, 0.6667, 0.1655], ["Si", 0.3333, 0.0, 0.1655], ["Si", 0.1667, 0.1667, 0.1655], ["Si", 0.3333, 0.5, 0.1655], ["Si", 0.5, 0.8333, 0.1655], ["Si", 0.5, 0.3333, 0.1655], ["Si", 0.6667, 0.6667, 0.1655], ["Si", 0.8333, 0.0, 0.1655], ["Si", 0.6667, 0.1667, 0.1655], ["Si", 0.8333, 0.5, 0.1655], ["Si", 0.0, 0.8333, 0.1655], ["Si", 0.0, 0.3333, 0.1655], ["C", 1.0, 0.5, 0.1791], ["C", 0.1667, 0.8333, 0.1791], ["C", 0.0, 0.0, 0.1791], ["C", 0.1667, 0.3333, 0.1791], ["C", 0.3333, 0.6667, 0.1791], ["C", 0.3333, 0.1667, 0.1791], ["C", 0.5, 0.5, 0.1791], ["C", 0.6667, 0.8333, 0.1791], ["C", 0.5, 1.0, 0.1791], ["C", 0.6667, 0.3333, 0.1791], ["C", 0.8333, 0.6667, 0.1791], ["C", 0.8333, 0.1667, 0.1791], ["Si", 1.0, 0.5, 0.2206], ["Si", 0.1667, 0.8333, 0.2206], ["Si", 0.0, 0.0, 0.2206], ["Si", 0.1667, 0.3333, 0.2206], ["Si", 0.3333, 0.6667, 0.2206], ["Si", 0.3333, 0.1667, 0.2206], ["Si", 0.5, 0.5, 0.2206], ["Si", 0.6667, 0.8333, 0.2206], ["Si", 0.5, 1.0, 0.2206], ["Si", 0.6667, 0.3333, 0.2206], ["Si", 0.8333, 0.6667, 0.2206], ["Si", 0.8333, 0.1667, 0.2206], ["C", 0.1667, 0.6667, 0.2344], ["C", 0.3333, 0.0, 0.2344], ["C", 0.1667, 0.1667, 0.2344], ["C", 0.3333, 0.5, 0.2344], ["C", 0.5, 0.8333, 0.2344], ["C", 0.5, 0.3333, 0.2344], ["C", 0.6667, 0.6667, 0.2344], ["C", 0.8333, 0.0, 0.2344], ["C", 0.6667, 0.1667, 0.2344], ["C", 0.8333, 0.5, 0.2344], ["C", 0.0, 0.8333, 0.2344], ["C", 0.0, 0.3333, 0.2344], ["H", 0.1667, 0.6667, 0.2578], ["H", 0.3333, 0.0, 0.2578], ["H", 0.1667, 0.1667, 0.2578], ["H", 0.3333, 0.5, 0.2578], ["H", 0.5, 0.8333, 0.2578], ["H", 0.5, 0.3333, 0.2578], ["H", 0.6667, 0.6667, 0.2578], ["H", 0.8333, 0.0, 0.2578], ["H", 0.6667, 0.1667, 0.2578], ["H", 0.8333, 0.5, 0.2578], ["H", 0.0, 0.8333, 0.2578], ["H", 0.0, 0.3333, 0.2578], ["Nb", 0.3104, 0.9992, 0.6628], ["O", 0.5309, 0.444, 0.6932], ["Nb", 0.1128, 0.0974, 0.7066], ["O", 0.5794, 0.5163, 0.8099], ["O", 0.3426, 0.6898, 0.7549], ["Nb", 0.1707, 0.182, 0.9423], ["Nb", 0.3778, 0.3787, 0.8812], ["N", 0.0347, 0.268, 0.9211], ["O", 0.5049, 0.5018, 0.6353], ["O", 0.9691, 0.008, 0.8639], ["Nb", 0.8222, 0.0153, 0.6585], ["Nb", 0.5951, 0.6734, 0.8272], ["O", 0.7621, 0.3383, 0.6903], ["O", 0.8131, 0.1536, 0.9655], ["Mg", 0.6838, 0.4927, 0.9394], ["Mg", 0.7044, 0.4639, 0.7172], ["O", 0.7443, 0.8193, 0.7979], ["O", 0.4536, 0.2822, 0.8582], ["N", 0.4571, 0.1463, 0.6877], ["O", 0.2165, 0.361, 0.6381], ["N", 0.893, 0.1965, 0.8337], ["Nb", 0.5564, 0.2161, 0.8913], ["Nb", 0.1438, 0.4653, 0.933], ["Nb", 0.3204, 0.8286, 0.7329], ["O", 0.1845, 0.3441, 0.9672], ["O", 0.4708, 0.9778, 0.6368], ["Mg", 0.9121, 0.5277, 0.8067], ["O", 0.8323, 0.5258, 0.9092], ["O", 0.2577, 0.3863, 0.7869], ["O", 0.0974, 0.5371, 0.7983], ["Nb", 0.6904, 0.0643, 0.8341], ["O", 0.9519, 0.583, 0.8504], ["Nb", 0.5775, 0.1697, 0.7735], ["Mg", 0.2547, 0.2061, 0.7802], ["O", 0.4317, 0.6327, 0.6838], ["O", 0.8663, 0.6301, 0.6934], ["O", 0.664, 0.3385, 0.9641], ["O", 0.9413, 0.8026, 0.9006], ["N", 0.6601, 0.8466, 0.6395], ["O", 0.3348, 0.4896, 0.9176], ["O", 0.7742, 0.9776, 0.9074], ["O", 0.0702, 0.0649, 0.8029], ["O", 0.5893, 0.146, 0.8527], ["Nb", 0.9291, 0.8708, 0.7848], ["O", 0.6723, 0.3469, 0.6354], ["O", 0.9364, 0.8572, 0.7438], ["O", 0.1761, 0.8471, 0.636], ["O", 0.4754, 0.5534, 0.8624], ["O", 0.3256, 0.1825, 0.9648], ["Nb", 0.9906, 0.6326, 0.8884], ["O", 0.9558, 0.7347, 0.7999], ["O", 0.4157, 0.0487, 0.9096], ["N", 0.9867, 0.5031, 0.639], ["O", 0.1632, 0.7918, 0.9124], ["O", 0.2344, 0.1863, 0.9051], ["O", 0.0994, 0.5359, 0.9002], ["Nb", 0.0423, 0.1583, 0.8382], ["O", 0.6622, 0.893, 0.8509], ["Nb", 0.8337, 0.4941, 0.6578], ["O", 0.972, 0.002, 0.6369], ["O", 0.4418, 0.7933, 0.9172], ["O", 0.3492, 0.6853, 0.634], ["O", 0.6192, 0.0355, 0.7959], ["O", 0.8703, 0.5671, 0.7494], ["O", 0.8381, 0.1686, 0.6364], ["Nb", 0.5093, 0.6734, 0.9367], ["O", 0.9211, 0.0469, 0.6957], ["O", 0.4208, 0.6766, 0.8155], ["O", 0.1347, 0.6678, 0.7147], ["O", 0.6426, 0.2876, 0.7399], ["O", 0.476, 0.9805, 0.965], ["Nb", 0.9936, 0.7117, 0.7263], ["N", 0.0209, 0.0089, 0.9596], ["O", 0.8373, 0.6681, 0.9633], ["O", 0.1832, 0.8425, 0.9649], ["O", 0.3597, 0.8566, 0.6874], ["O", 0.1579, 0.141, 0.7441], ["O", 0.0254, 0.4899, 0.963], ["O", 0.206, 0.3129, 0.8555], ["Nb", 0.8063, 0.8405, 0.8842], ["O", 0.2336, 0.273, 0.6899], ["O", 0.3277, 0.1461, 0.6362], ["O", 0.4238, 0.1843, 0.7896], ["Mg", 0.555, 0.3283, 0.8212], ["O", 0.6502, 0.9998, 0.6831], ["O", 0.5292, 0.3685, 0.9082], ["Nb", 0.6091, 0.1468, 0.7044], ["Nb", 0.4781, 0.8047, 0.6628], ["O", 0.7552, 0.7105, 0.8536], ["O", 0.7158, 0.3287, 0.7986], ["Nb", 0.3415, 0.8801, 0.9332], ["O", 0.823, 0.6479, 0.6359], ["O", 0.5133, 0.5243, 0.9637], ["O", 0.1539, 0.9528, 0.692], ["O", 0.1893, 0.8635, 0.7512], ["O", 0.3228, 0.653, 0.9633], ["O", 0.6497, 0.6886, 0.9113], ["N", 0.5049, 0.0125, 0.7402], ["Mg", 0.0088, 0.8183, 0.9424], ["Nb", 0.2713, 0.5637, 0.7885], ["N", 0.7295, 0.2369, 0.9057], ["Nb", 0.8277, 0.1556, 0.9246], ["Nb", 0.3938, 0.4446, 0.67], ["O", 0.6363, 0.8147, 0.9646]]}, "structure_after_r2scan": {"lattice_angstrom": [[9.228, 5.328, 0.0], [-9.228, 5.328, 0.0], [0.0, 0.0, 45.656]], "sites_fractional": [["Si", 0.9994, 0.5, 0.6015], ["Si", 0.1663, 0.8331, 0.6001], ["Si", 0.9974, 0.0003, 0.6005], ["Si", 0.1778, 0.3392, 0.6035], ["Si", 0.3341, 0.668, 0.5981], ["Si", 0.3319, 0.1638, 0.5996], ["Si", 0.5012, 0.5009, 0.5992], ["Si", 0.6656, 0.8334, 0.6001], ["Si", 0.4959, 0.9969, 0.6], ["Si", 0.6671, 0.3352, 0.5997], ["Si", 0.8324, 0.6636, 0.6006], ["Si", 0.8357, 0.17, 0.5993], ["C", 0.1657, 0.6664, 0.5867], ["C", 0.3328, 0.9992, 0.5857], ["C", 0.1662, 0.1671, 0.5878], ["C", 0.3358, 0.5022, 0.586], ["C", 0.5011, 0.8348, 0.5857], ["C", 0.4984, 0.3322, 0.5866], ["C", 0.6681, 0.6681, 0.5868], ["C", 0.8324, 0.0009, 0.5862], ["C", 0.6654, 0.1658, 0.5874], ["C", 0.8338, 0.4996, 0.5856], ["C", 0.9989, 0.8336, 0.5875], ["C", 0.0056, 0.3354, 0.5882], ["Si", 0.1658, 0.6662, 0.5452], ["Si", 0.3332, 0.9997, 0.5448], ["Si", 0.1662, 0.1669, 0.5458], ["Si", 0.3333, 0.4999, 0.545], ["Si", 0.5006, 0.8338, 0.5447], ["Si", 0.4996, 0.333, 0.5451], ["Si", 0.667, 0.6671, 0.5452], ["Si", 0.833, 0.9999, 0.545], ["Si", 0.6662, 0.1663, 0.5453], ["Si", 0.8336, 0.5, 0.545], ["Si", 0.9997, 0.8333, 0.5455], ["Si", 0.0018, 0.334, 0.5459], ["C", 0.1667, 0.5, 0.5314], ["C", 0.3333, 0.8333, 0.5314], ["C", 0.1667, 1.0, 0.5314], ["C", 0.3333, 0.3333, 0.5314], ["C", 0.5, 0.6667, 0.5314], ["C", 0.5, 0.1667, 0.5314], ["C", 0.6667, 0.5, 0.5314], ["C", 0.8333, 0.8333, 0.5314], ["C", 0.6667, 1.0, 0.5314], ["C", 0.8333, 0.3333, 0.5314], ["C", 0.0, 0.6667, 0.5314], ["C", 0.0, 0.1667, 0.5314], ["Si", 0.1667, 0.5, 0.4899], ["Si", 0.3333, 0.8333, 0.4899], ["Si", 0.1667, 1.0, 0.4899], ["Si", 0.3333, 0.3333, 0.4899], ["Si", 0.5, 0.6667, 0.4899], ["Si", 0.5, 0.1667, 0.4899], ["Si", 0.6667, 0.5, 0.4899], ["Si", 0.8333, 0.8333, 0.4899], ["Si", 0.6667, 1.0, 0.4899], ["Si", 0.8333, 0.3333, 0.4899], ["Si", 0.0, 0.6667, 0.4899], ["Si", 0.0, 0.1667, 0.4899], ["C", 0.1667, 0.6667, 0.4761], ["C", 0.3333, 0.0, 0.4761], ["C", 0.1667, 0.1667, 0.4761], ["C", 0.3333, 0.5, 0.4761], ["C", 0.5, 0.8333, 0.4761], ["C", 0.5, 0.3333, 0.4761], ["C", 0.6667, 0.6667, 0.4761], ["C", 0.8333, 0.0, 0.4761], ["C", 0.6667, 0.1667, 0.4761], ["C", 0.8333, 0.5, 0.4761], ["C", 0.0, 0.8333, 0.4761], ["C", 0.0, 0.3333, 0.4761], ["Si", 0.1667, 0.6667, 0.4348], ["Si", 0.3333, 0.0, 0.4348], ["Si", 0.1667, 0.1667, 0.4348], ["Si", 0.3333, 0.5, 0.4348], ["Si", 0.5, 0.8333, 0.4348], ["Si", 0.5, 0.3333, 0.4348], ["Si", 0.6667, 0.6667, 0.4348], ["Si", 0.8333, 0.0, 0.4348], ["Si", 0.6667, 0.1667, 0.4348], ["Si", 0.8333, 0.5, 0.4348], ["Si", 0.0, 0.8333, 0.4348], ["Si", 0.0, 0.3333, 0.4348], ["C", 1.0, 0.5, 0.4211], ["C", 0.1667, 0.8333, 0.4211], ["C", 0.0, 0.0, 0.4211], ["C", 0.1667, 0.3333, 0.4211], ["C", 0.3333, 0.6667, 0.4211], ["C", 0.3333, 0.1667, 0.4211], ["C", 0.5, 0.5, 0.4211], ["C", 0.6667, 0.8333, 0.4211], ["C", 0.5, 1.0, 0.4211], ["C", 0.6667, 0.3333, 0.4211], ["C", 0.8333, 0.6667, 0.4211], ["C", 0.8333, 0.1667, 0.4211], ["Si", 1.0, 0.5, 0.3796], ["Si", 0.1667, 0.8333, 0.3796], ["Si", 0.0, 0.0, 0.3796], ["Si", 0.1667, 0.3333, 0.3796], ["Si", 0.3333, 0.6667, 0.3796], ["Si", 0.3333, 0.1667, 0.3796], ["Si", 0.5, 0.5, 0.3796], ["Si", 0.6667, 0.8333, 0.3796], ["Si", 0.5, 1.0, 0.3796], ["Si", 0.6667, 0.3333, 0.3796], ["Si", 0.8333, 0.6667, 0.3796], ["Si", 0.8333, 0.1667, 0.3796], ["C", 0.1667, 0.6667, 0.3658], ["C", 0.3333, 0.0, 0.3658], ["C", 0.1667, 0.1667, 0.3658], ["C", 0.3333, 0.5, 0.3658], ["C", 0.5, 0.8333, 0.3658], ["C", 0.5, 0.3333, 0.3658], ["C", 0.6667, 0.6667, 0.3658], ["C", 0.8333, 0.0, 0.3658], ["C", 0.6667, 0.1667, 0.3658], ["C", 0.8333, 0.5, 0.3658], ["C", 0.0, 0.8333, 0.3658], ["C", 0.0, 0.3333, 0.3658], ["H", 0.1667, 0.6667, 0.3424], ["H", 0.3333, 0.0, 0.3424], ["H", 0.1667, 0.1667, 0.3424], ["H", 0.3333, 0.5, 0.3424], ["H", 0.5, 0.8333, 0.3424], ["H", 0.5, 0.3333, 0.3424], ["H", 0.6667, 0.6667, 0.3424], ["H", 0.8333, 0.0, 0.3424], ["H", 0.6667, 0.1667, 0.3424], ["H", 0.8333, 0.5, 0.3424], ["H", 0.0, 0.8333, 0.3424], ["H", 0.0, 0.3333, 0.3424], ["Si", 0.0008, 0.4973, 0.9991], ["Si", 0.1703, 0.8351, 0.0008], ["Si", 0.0005, 0.9988, 0.9983], ["Si", 0.168, 0.3336, 0.0031], ["Si", 0.3297, 0.6631, 0.0001], ["Si", 0.3339, 0.1698, 0.0004], ["Si", 0.5014, 0.5014, 0.0001], ["Si", 0.6619, 0.8296, 0.0003], ["Si", 0.4965, 0.9981, 0.0003], ["Si", 0.6657, 0.3325, 0.9985], ["Si", 0.8338, 0.6644, 0.9988], ["Si", 0.8279, 0.1628, 0.0012], ["C", 0.1657, 0.6653, 0.0135], ["C", 0.3337, 0.0026, 0.0141], ["C", 0.1648, 0.1649, 0.0143], ["C", 0.3349, 0.5012, 0.0145], ["C", 0.4966, 0.831, 0.0137], ["C", 0.5002, 0.3349, 0.0136], ["C", 0.6682, 0.6666, 0.0136], ["C", 0.8319, 0.9965, 0.0127], ["C", 0.6632, 0.1648, 0.0137], ["C", 0.835, 0.4988, 0.0129], ["C", 0.0006, 0.8328, 0.0128], ["C", 0.9979, 0.3307, 0.0139], ["Si", 0.1662, 0.6662, 0.055], ["Si", 0.3336, 0.0009, 0.0553], ["Si", 0.166, 0.1656, 0.0554], ["Si", 0.3343, 0.5007, 0.0555], ["Si", 0.4991, 0.8327, 0.0551], ["Si", 0.5001, 0.3338, 0.0549], ["Si", 0.6671, 0.6664, 0.0549], ["Si", 0.8333, 0.9988, 0.0548], ["Si", 0.6655, 0.1664, 0.055], ["Si", 0.8339, 0.4998, 0.0544], ["Si", 0.9999, 0.8333, 0.0546], ["Si", 0.999, 0.3329, 0.0553], ["C", 0.1667, 0.5, 0.0688], ["C", 0.3333, 0.8333, 0.0688], ["C", 0.1667, 1.0, 0.0688], ["C", 0.3333, 0.3333, 0.0688], ["C", 0.5, 0.6667, 0.0688], ["C", 0.5, 0.1667, 0.0688], ["C", 0.6667, 0.5, 0.0688], ["C", 0.8333, 0.8333, 0.0688], ["C", 0.6667, 1.0, 0.0688], ["C", 0.8333, 0.3333, 0.0688], ["C", 0.0, 0.6667, 0.0688], ["C", 0.0, 0.1667, 0.0688], ["Si", 0.1667, 0.5, 0.1103], ["Si", 0.3333, 0.8333, 0.1103], ["Si", 0.1667, 1.0, 0.1103], ["Si", 0.3333, 0.3333, 0.1103], ["Si", 0.5, 0.6667, 0.1103], ["Si", 0.5, 0.1667, 0.1103], ["Si", 0.6667, 0.5, 0.1103], ["Si", 0.8333, 0.8333, 0.1103], ["Si", 0.6667, 1.0, 0.1103], ["Si", 0.8333, 0.3333, 0.1103], ["Si", 0.0, 0.6667, 0.1103], ["Si", 0.0, 0.1667, 0.1103], ["C", 0.1667, 0.6667, 0.1241], ["C", 0.3333, 0.0, 0.1241], ["C", 0.1667, 0.1667, 0.1241], ["C", 0.3333, 0.5, 0.1241], ["C", 0.5, 0.8333, 0.1241], ["C", 0.5, 0.3333, 0.1241], ["C", 0.6667, 0.6667, 0.1241], ["C", 0.8333, 0.0, 0.1241], ["C", 0.6667, 0.1667, 0.1241], ["C", 0.8333, 0.5, 0.1241], ["C", 0.0, 0.8333, 0.1241], ["C", 0.0, 0.3333, 0.1241], ["Si", 0.1667, 0.6667, 0.1655], ["Si", 0.3333, 0.0, 0.1655], ["Si", 0.1667, 0.1667, 0.1655], ["Si", 0.3333, 0.5, 0.1655], ["Si", 0.5, 0.8333, 0.1655], ["Si", 0.5, 0.3333, 0.1655], ["Si", 0.6667, 0.6667, 0.1655], ["Si", 0.8333, 0.0, 0.1655], ["Si", 0.6667, 0.1667, 0.1655], ["Si", 0.8333, 0.5, 0.1655], ["Si", 0.0, 0.8333, 0.1655], ["Si", 0.0, 0.3333, 0.1655], ["C", 1.0, 0.5, 0.1791], ["C", 0.1667, 0.8333, 0.1791], ["C", 0.0, 0.0, 0.1791], ["C", 0.1667, 0.3333, 0.1791], ["C", 0.3333, 0.6667, 0.1791], ["C", 0.3333, 0.1667, 0.1791], ["C", 0.5, 0.5, 0.1791], ["C", 0.6667, 0.8333, 0.1791], ["C", 0.5, 1.0, 0.1791], ["C", 0.6667, 0.3333, 0.1791], ["C", 0.8333, 0.6667, 0.1791], ["C", 0.8333, 0.1667, 0.1791], ["Si", 1.0, 0.5, 0.2206], ["Si", 0.1667, 0.8333, 0.2206], ["Si", 0.0, 0.0, 0.2206], ["Si", 0.1667, 0.3333, 0.2206], ["Si", 0.3333, 0.6667, 0.2206], ["Si", 0.3333, 0.1667, 0.2206], ["Si", 0.5, 0.5, 0.2206], ["Si", 0.6667, 0.8333, 0.2206], ["Si", 0.5, 1.0, 0.2206], ["Si", 0.6667, 0.3333, 0.2206], ["Si", 0.8333, 0.6667, 0.2206], ["Si", 0.8333, 0.1667, 0.2206], ["C", 0.1667, 0.6667, 0.2344], ["C", 0.3333, 0.0, 0.2344], ["C", 0.1667, 0.1667, 0.2344], ["C", 0.3333, 0.5, 0.2344], ["C", 0.5, 0.8333, 0.2344], ["C", 0.5, 0.3333, 0.2344], ["C", 0.6667, 0.6667, 0.2344], ["C", 0.8333, 0.0, 0.2344], ["C", 0.6667, 0.1667, 0.2344], ["C", 0.8333, 0.5, 0.2344], ["C", 0.0, 0.8333, 0.2344], ["C", 0.0, 0.3333, 0.2344], ["H", 0.1667, 0.6667, 0.2578], ["H", 0.3333, 0.0, 0.2578], ["H", 0.1667, 0.1667, 0.2578], ["H", 0.3333, 0.5, 0.2578], ["H", 0.5, 0.8333, 0.2578], ["H", 0.5, 0.3333, 0.2578], ["H", 0.6667, 0.6667, 0.2578], ["H", 0.8333, 0.0, 0.2578], ["H", 0.6667, 0.1667, 0.2578], ["H", 0.8333, 0.5, 0.2578], ["H", 0.0, 0.8333, 0.2578], ["H", 0.0, 0.3333, 0.2578], ["Nb", 0.3142, 0.9982, 0.6618], ["O", 0.5352, 0.4433, 0.6921], ["Nb", 0.116, 0.0998, 0.7055], ["O", 0.5742, 0.4963, 0.8118], ["O", 0.3393, 0.6742, 0.7535], ["Nb", 0.1651, 0.1771, 0.9429], ["Nb", 0.3675, 0.371, 0.8821], ["N", 0.0302, 0.2645, 0.9216], ["O", 0.5073, 0.5033, 0.6351], ["O", 0.9639, 0.0016, 0.8636], ["Nb", 0.8236, 0.0149, 0.6582], ["Nb", 0.5858, 0.6547, 0.8274], ["O", 0.7627, 0.3329, 0.6907], ["O", 0.8094, 0.1493, 0.9657], ["Mg", 0.6813, 0.4899, 0.9396], ["Mg", 0.7006, 0.4525, 0.717], ["O", 0.733, 0.7997, 0.798], ["O", 0.4407, 0.2732, 0.8591], ["N", 0.4618, 0.1444, 0.6867], ["O", 0.2184, 0.3587, 0.6381], ["N", 0.8848, 0.1826, 0.8321], ["Nb", 0.5517, 0.2126, 0.892], ["Nb", 0.1397, 0.4632, 0.9335], ["Nb", 0.32, 0.8172, 0.7323], ["O", 0.1821, 0.3414, 0.9671], ["O", 0.4728, 0.9762, 0.6364], ["Mg", 0.9075, 0.5147, 0.8058], ["O", 0.8214, 0.5166, 0.9075], ["O", 0.2492, 0.371, 0.7856], ["O", 0.0943, 0.5277, 0.7971], ["Nb", 0.6809, 0.0565, 0.8343], ["O", 0.9442, 0.5711, 0.85], ["Nb", 0.5702, 0.158, 0.7732], ["Mg", 0.2467, 0.1898, 0.78], ["O", 0.4374, 0.6347, 0.6839], ["O", 0.8653, 0.6222, 0.695], ["O", 0.6628, 0.3364, 0.964], ["O", 0.9372, 0.7958, 0.9004], ["N", 0.6615, 0.8462, 0.6388], ["O", 0.3306, 0.4861, 0.9177], ["O", 0.7722, 0.9725, 0.9073], ["O", 0.063, 0.0523, 0.803], ["O", 0.5901, 0.1554, 0.8519], ["Nb", 0.92, 0.8566, 0.7855], ["O", 0.6725, 0.345, 0.6353], ["O", 0.9252, 0.8313, 0.7452], ["O", 0.1774, 0.8456, 0.6357], ["O", 0.4693, 0.5464, 0.8628], ["O", 0.3227, 0.1797, 0.9646], ["Nb", 0.9829, 0.6232, 0.8878], ["O", 0.9508, 0.723, 0.8003], ["O", 0.4074, 0.0408, 0.9087], ["N", 0.9842, 0.4996, 0.6389], ["O", 0.1573, 0.7814, 0.9129], ["O", 0.2266, 0.1805, 0.9053], ["O", 0.0901, 0.5263, 0.9003], ["Nb", 0.0382, 0.1507, 0.8377], ["O", 0.6523, 0.8867, 0.8512], ["Nb", 0.8331, 0.4906, 0.658], ["O", 0.9721, 0.0003, 0.6367], ["O", 0.4377, 0.7885, 0.9171], ["O", 0.35, 0.6839, 0.634], ["O", 0.6053, 0.0199, 0.7966], ["O", 0.876, 0.5443, 0.7505], ["O", 0.8383, 0.1671, 0.6361], ["Nb", 0.5061, 0.6695, 0.9373], ["O", 0.9238, 0.0486, 0.6953], ["O", 0.4152, 0.6595, 0.8142], ["O", 0.1362, 0.66, 0.7135], ["O", 0.6307, 0.2763, 0.7395], ["O", 0.4738, 0.9775, 0.9645], ["Nb", 0.9917, 0.6945, 0.7279], ["N", 0.0168, 0.0045, 0.9596], ["O", 0.8359, 0.6648, 0.9631], ["O", 0.1815, 0.8411, 0.9648], ["O", 0.3621, 0.8547, 0.6872], ["O", 0.1497, 0.1205, 0.7437], ["O", 0.0227, 0.4886, 0.963], ["O", 0.1984, 0.3067, 0.8559], ["Nb", 0.802, 0.8344, 0.8844], ["O", 0.2392, 0.2809, 0.6914], ["O", 0.3287, 0.1453, 0.6358], ["O", 0.4166, 0.17, 0.7898], ["Mg", 0.5503, 0.3041, 0.8233], ["O", 0.6519, 0.9949, 0.6828], ["O", 0.5224, 0.3631, 0.9088], ["Nb", 0.6092, 0.1407, 0.7042], ["Nb", 0.4811, 0.8042, 0.6623], ["O", 0.7499, 0.705, 0.8537], ["O", 0.7103, 0.3135, 0.7977], ["Nb", 0.3377, 0.8757, 0.9332], ["O", 0.8242, 0.6453, 0.6361], ["O", 0.51, 0.5214, 0.9637], ["O", 0.1594, 0.9603, 0.6903], ["O", 0.1889, 0.8519, 0.7508], ["O", 0.3203, 0.6494, 0.9633], ["O", 0.6451, 0.6838, 0.9113], ["N", 0.5033, 0.0021, 0.7396], ["Mg", 0.0072, 0.814, 0.9423], ["Nb", 0.2659, 0.5496, 0.7873], ["N", 0.7214, 0.2264, 0.9059], ["Nb", 0.8244, 0.1489, 0.9251], ["Nb", 0.3978, 0.4469, 0.6697], ["O", 0.6345, 0.8125, 0.9643]]}, "definitions": "The barrier for holes is the channel's valence edge less the insulator's, and that for electrons is the insulator's conduction edge less the channel's. By our own rule, the glass's valence edge passes over one filled level for every 20 anions, which in oxides usually puts it 0.2 to 0.7 eV under the highest, and with nitrogen can put it further. Its conduction edge passes over up to as many empty levels that are spread over fewer than ten atoms.", "run_times": ["r²SCAN and HSE06 on the channel's crystal (8 atoms): 8 s on 16 vCPUs (Intel Xeon).", "melt, quench and vibrations of the glass with PET-MAD, 6 runs (105 atoms): 1,628 to 2,137 s each on 4 vCPUs (AMD EPYC).", "r²SCAN relaxation of the glass in the DFT code, 6 runs (105 atoms): 255 to 582 s each on 16 vCPUs (AMD EPYC, Intel Xeon).", "levels of the glass in the DFT code, once with HSE06 and twice with dielectric-dependent PBE0, 6 runs (105 atoms): 247 to 848 s each on 16 vCPUs (AMD EPYC, Intel Xeon).", "melt and quench of the insulator on the channel with PET-MAD, 10 runs (272 atoms): 800 to 2,025 s each on 16 vCPUs (AMD EPYC, Intel Xeon).", "r²SCAN relaxation of the stack in the DFT code, 10 runs (368 atoms): 185 to 612 s each on 16 vCPUs (AMD EPYC, Intel Xeon)."]}